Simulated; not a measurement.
{"formula": "LuCoGa5", "space_group": "P4/mmm", "property": "relaxed structure and formation energy", "method": {"name": "r²SCAN", "program": "dft", "known_error": "On alloys and other crystals with few anions or none in our tests, it missed measured formation enthalpies by 0.05 eV per atom and volumes by 1.5% on average. Its competing phases and elements may have used one too. Put on one zero, their energies agreed within 0.13 meV per atom in nine of ten, but about one magnetic run in fifty ended in another state."}, "notes": ["A learned potential took the relaxation's first steps, and DFT finished it. No distortion of lower symmetry was looked for, except any that an order of spins or orbitals brings, so the crystal may be unstable against one.", "The hull is built from a list of measured and predicted phases of these elements, in the same method. Most of those were relaxed by a learned potential and then loosely by DFT, which in a few left the potential's cell as it was.", "In our tests the cohesive energies of 22 transition metals missed by 0.4 eV per atom on average, and a compound carries its elements' errors in proportion.", "The states at the Fermi level are averaged over about 0.1 eV.", "A label such as Ga1 counts that element's sites, in the structure's order.", "Our list of phases has no other structure of this formula, so none was compared.", "r²SCAN puts the magnetic metals Cr, Fe and Co too low in energy beside many of their compounds, so one that has been made can seem unstable, most of all where that element is among its competing phases. In our tests, the formation energies of CoSb, Co₂P, Zr₂Co, HfCo₂, FeGe, FeSi and Cr₃Si lay about 0.1 to 0.2 eV per atom above measured ones, but those of Pt's alloys with Cr or Fe (CrPt₃, FePt, FePt₃ and Fe₃Pt) lay about as far below."], "values": {"formation_energy_eV_per_atom": -0.431, "energy_above_hull_meV_per_atom": 0, "cohesive_energy_eV_per_atom": 3.75, "band_gap_eV": 0.0, "states_at_fermi_level_per_eV_per_atom": 0.25, "unenhanced_sommerfeld_coefficient_mJ_per_K2_per_mol_of_atoms": 0.6, "density_g_per_cm3": 8.45, "volume_Å3_per_atom": 16.35, "magnetic_order": "none", "dimensions_of_bonding": 3, "is_polar": false, "nearest_neighbours_Å": {"Co–Ga": 2.43, "Ga–Ga": 2.55, "Lu–Ga": 2.92}, "neighbours": {"Lu": "12 Ga (8 at 2.92 and 4 at 2.93 Å)", "Co": "8 Ga at 2.43 Å [cube]", "Ga1": "8 Ga at 2.92 Å and 4 Lu at 2.93 Å [cuboctahedron]", "Ga2": "2 Co at 2.43 Å, 7 Ga (1 at 2.55, 2 at 2.92 and 4 at 2.93 Å) and 2 Lu at 2.92 Å"}, "shortest_distances_of_other_pairs_Å": {"Lu–Co": 3.34}, "lowest_mixture_of_other_formulas": [{"formula": "Lu4Co3Ga16", "space_group": "P4/mmm", "share_of_atoms": 0.821, "formation_energy_eV_per_atom": -0.475, "structure_is_by_analogy": true}, {"formula": "CoGa3", "space_group": "P4_2/mnm", "share_of_atoms": 0.143, "formation_energy_eV_per_atom": -0.187, "structure_is_from": "the Materials Project"}, {"formula": "Ga", "share_of_atoms": 0.036}], "energy_above_that_mixture_meV_per_atom": -14}, "measured": ["Measurements find no magnetic order, on a single crystal (quoted by Zhu et al., arXiv:1307.3643, 2013).", "The measured Debye temperature is 344 K, from the heat capacity, on a single crystal (assessed by Zhu et al., arXiv:1307.3643, 2013).", "The measured Sommerfeld coefficient is about 6 mJ/K² per mole of formula units, on a single crystal (quoted by Zhu et al., arXiv:1307.3643, 2013).", "Measured: Sommerfeld coefficient 0.857 mJ/(K² mol of atoms) (roughly, on a single crystal)."], "structure": {"cell": {"a": 4.143, "c": 6.67}, "sites": [["Lu", "1a", 0, 0, 0], ["Co", "1b", 0, 0, 0.5], ["Ga", "1c", 0.5, 0.5, 0], ["Ga", "4i", 0, 0.5, 0.3085]], "relaxed_in": "r²SCAN", "before_relaxation": {"source": "a calculated one from the Materials Project", "space_group": "P4/mmm", "cell": {"a": 4.205, "c": 6.751}, "sites": [["Lu", "1a", 0, 0, 0], ["Co", "1b", 0, 0, 0.5], ["Ga", "1c", 0.5, 0.5, 0], ["Ga", "4i", 0, 0.5, 0.3077]]}}, "notes_on_the_results": {"notes": ["The formation energy is relative to hcp Lu (ferromagnetic in r²SCAN, unlike the real metal; the moments lower it by about 25 meV per atom), ferromagnetic fcc Co (lower in r²SCAN than its usual form) and α-Ga.", "The relaxed crystal is itself among the listed phases, one from the Materials Project, and the Materials Project or the COD lists a sample in its space group.", "No lower state came from starting with parallel or opposed spins."]}, "run_times": {"relaxation_and_ground_state": ["r²SCAN single point, 10 runs: from 7 s (7 atoms, 294 k-points, light settings) to 39 s (14 atoms, 144 k-points, spin-polarised, light settings) on 4 vCPUs (AMD EPYC), summing to 2.5 min.", "r²SCAN relaxation (7 atoms, 384 k-points, 5 steps): 13 s on 4 vCPUs (AMD EPYC).", "r²SCAN single point with band energies (7 atoms, 384 k-points, bands at 186 k-points): 16 s on 4 vCPUs (AMD EPYC).", "Together these used 12 vCPU-minutes."]}}